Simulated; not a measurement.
{"formula": "TaPd9Zn2", "space_group": "P4/mmm", "property": "orbital make-up of the electronic states", "method": {"name": "r²SCAN, with Löwdin's projections of the states", "program": "our DFT code", "known_error": "In our tests on 61 crystals, our DFT code and VASP agreed within 0.05 eV on a centre and 1 point on a share nine times in ten, but another choice of orbitals often changes a share by 10 to 60% of itself, and typically moves a centre by 0.1 eV, or by 0.3 for an early metal's d and 0.7 for a metal's p."}, "notes": ["Our DFT code projects the states on free atoms' orbitals, made orthogonal by Löwdin's method, and our own script averages over energy, so counts and shares are approximate.", "A shell's centre is the mean energy of the middle 80% of its filled states, over all its element's atoms, and its marks are the means around their 10% and 90% points. Its count includes its share of the bonds, so a formally empty shell has one too.", "In our tests against measurement (in arXiv:1505.05245 and arXiv:2007.11150), r²SCAN put the d states of Zn and Cd 1.6 to 3.2 eV too high.", "Energies are from the Fermi level, and states are counted down to −12 eV, or −17 for Ta 5d and Zn 3d. A shell may have gaps between its marks, so its centre is a mean and needn't be a level. Weight in a distant band can pull a mark far out, and the centre too.", "Densities of states are of both spins, and are converged to about 5%, except beside narrow peaks and in dips. Those at the Fermi level are averaged over about 0.1 eV, so beside a steep edge they take in its tail.", "The rest of the states lies in shells that aren't named, such as most elements' outer s, or in no orbital, as between the atoms. Most metals' empty p shells aren't projected on, so their neighbours' counts and shares take in part of that weight.", "These states are calculated without spin–orbit coupling, which would split Ta 5d."], "structure": {"cell": {"a": 3.908, "c": 11.622}, "sites": [["Ta", "1a", 0, 0, 0], ["Pd", "1c", 0.5, 0.5, 0], ["Pd", "2e", 0, 0.5, 0.5], ["Pd", "2h", 0.5, 0.5, 0.3313], ["Pd", "4i", 0, 0.5, 0.1648], ["Zn", "2g", 0, 0, 0.3406]], "relaxed_in": "r²SCAN", "starting_structure": "a calculated one from the Alexandria database"}, "values": {"filled_shells": {"Ta 5d": {"electrons_per_atom": 3.6, "centre_eV": -3.4, "lower_mark_eV": -5.5, "upper_mark_eV": -0.7}, "Pd 4d": {"electrons_per_atom": 9.3, "centre_eV": -2.81, "lower_mark_eV": -5.0, "upper_mark_eV": -0.8}, "Zn 3d": {"electrons_per_atom": 10.0, "centre_eV": -6.86, "lower_mark_eV": -7.0, "upper_mark_eV": -6.3}}, "states_at_the_fermi_level_per_eV_per_atom": 0.66, "mean_states_per_eV_per_atom_in_ranges_from_the_fermi_level": {"−1.5 to 0 eV": 1.18, "−0.3 to 0 eV": 0.96, "0 to 0.3 eV": 0.44, "0 to 1.5 eV": 0.3}, "shares_at_the_fermi_level_percent": {"Pd 4d": 76, "Ta 5d": 6, "the rest": 18}, "states_at_the_fermi_level_per_eV_per_atom_of_its_element": {"Ta 5d": 0.46, "Pd 4d": 0.67, "Zn 3d": 0.012}}, "ground_state": {"method": "r²SCAN", "program": "our DFT code", "energy_above_hull_meV_per_atom": 36, "magnetic_order": "none"}, "notes_on_the_results": {"notes": ["Within 1.5 eV of the Fermi level the density of states, per eV and atom and averaged over about 0.1 eV, is highest (1.76) at −1.35 eV. Within 1.5 eV of the Fermi level it is lowest (0.12) at +0.80 eV."]}, "run_times": {"this_property": ["Our DFT code, r²SCAN single point with density of states (12 atoms, 243 k-points, 1,734-point k-mesh for the density of states): 26 s on 16 vCPUs (AMD EPYC)."]}}